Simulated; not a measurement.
{"formula": "Sr2Sn3Ge", "space_group": "Pmm2", "property": "Bader charges", "method": {"name": "r²SCAN, with Bader's analysis of the density", "program": "our DFT code", "known_error": "In our tests on over 100 crystals, our DFT code's and VASP's mean charges of an element differed by 0.01 e in the median, and by about 0.3 e at most, in perchlorates, where our DFT code's match a calculation with all the electrons."}, "notes": ["Sites are numbered by element in the order of the structure's list, and are given only where an element's atoms differ by 0.05 e or more.", "A Bader charge is not an oxidation state: in a salt it's usually smaller, and in an alloy it also counts how the atoms share the space.", "Our own script averages the atoms' charges, and gives any maximum of the density on a bond between two like atoms of a non-metal or metalloid to those atoms.", "Electrons between the atoms, as in an electride, count as an atom's unless the density has a maximum there.", "The values leave out spin–orbit coupling."], "values": {"mean_charges_e": {"Sr": 1.39, "Sn": -0.64, "Ge": -0.88}, "charges_of_unlike_sites_e": {"Sn1": -0.62, "Sn2": -0.69, "Sn3": -0.6}, "mean_basin_volumes_Å3": {"Sr": 21.7, "Sn": 37.8, "Ge": 32.4}}, "structure": {"cell": {"a": 4.43, "b": 4.637, "c": 9.209}, "sites": [["Sr", "1a", 0, 0, 0], ["Sr", "1c", 0.5, 0, 0.4724], ["Sn", "1b", 0, 0.5, 0.3081], ["Sn", "1b", 0, 0.5, 0.6396], ["Sn", "1d", 0.5, 0.5, 0.8318], ["Ge", "1d", 0.5, 0.5, 0.1358]], "relaxed_in": "r²SCAN", "starting_structure": "a calculated one from the Alexandria database"}, "ground_state": {"method": "r²SCAN", "program": "our DFT code", "energy_above_hull_meV_per_atom": 113, "magnetic_order": "none"}, "run_times": {"this_property": ["Our DFT code, r²SCAN single point with Bader charges (6 atoms, 448 k-points): 58 s on 4 vCPUs (Intel Xeon)."]}}